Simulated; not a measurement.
{"formula": "Ca4PtN", "space_group": "C2/c", "property": "electric field gradients and quadrupole couplings", "method": {"name": "r²SCAN", "program": "dft", "known_error": "In our tests on 74 crystals, 83 quadrupole couplings of various elements lay typically 10% from the measured ones, and within 25% four times in five, though small ones can be far off."}, "notes": ["The gradients are for atoms at rest. Vzz is the tensor's principal value of largest size. A coupling is the size of eQVzz/h, for the isotope's tabulated quadrupole moment Q (Stone, IAEA, INDC(NDS)-0833, 2021). A site's number counts its element's sites in the structure's order.", "Spin–orbit coupling is left out, which can move the gradients at and beside Pt. In our tests it moved some heavy elements' by next to nothing, and Bi's in Bi₂Se₃ by over half."], "caution": "Some of these results are doubtful; see the notes after them.", "values": {"sites": {"Ca1": {"Vzz_1e21_V_per_m2": -5.9, "asymmetry": 0.45, "isotope": "43Ca", "quadrupole_coupling_size_MHz": 5.82, "highest_NQR_line_MHz": 1.22}, "Ca2": {"Vzz_1e21_V_per_m2": -3.54, "asymmetry": 0.65, "isotope": "43Ca", "quadrupole_coupling_size_MHz": 3.5, "highest_NQR_line_MHz": 0.716}, "Pt": {"Vzz_1e21_V_per_m2": null}, "N": {"Vzz_1e21_V_per_m2": -0.76, "asymmetry": 0.5, "Vzz_axis": "at 34° to its shortest bond (to Ca)", "isotope": "14N", "quadrupole_coupling_size_MHz": 0.377, "highest_NQR_line_MHz": 0.33}}}, "structure": {"cell": {"a": 8.405, "b": 13.984, "c": 6.284, "beta": 126.75}, "sites": [["Ca", "8f", 0.1376, 0.1974, 0.1446], ["Ca", "8f", 0.2381, 0.0341, 0.7128], ["Pt", "4e", 0, 0.6329, 0.25], ["N", "4e", 0, 0.0714, 0.25]], "relaxed_in": "r²SCAN", "starting_structure": "a calculated one from the Alexandria database"}, "ground_state": {"method": "r²SCAN", "program": "dft", "energy_above_hull_meV_per_atom": 93, "magnetic_order": "none"}, "notes_on_the_results": {"notes": ["In 10²¹ V/m², Vzz comes out as +11.7 (asymmetry 0.16) at Pt. That isn't given as a value, since it's what is left of large parts that cancel, on which our codes have disagreed.", "By Löwdin's projections, N's p orbital along the axis of Vzz holds 1.46 electrons, and the two across it 1.44 each on average. These counts move charge from anions to cations, so they compare only between sites with like neighbours, and to about 0.03 electron. In our tests an imbalance of under 0.2 electron followed the gradient poorly.", "At Ca1 and Ca2, a coarser mesh of k-points may change the gradient by up to a quarter, or by 0.04 × 10²¹ V/m² where it is small."]}, "run_times": {"this_property": ["r²SCAN single point with electric field gradients, 2 runs (12 atoms): 14 s (324 k-points) and 16 s (660 k-points) on 16 vCPUs.", "r²SCAN single point (12 atoms, 324 k-points): 24 s on 16 vCPUs (Intel Xeon).", "Together these used 14 vCPU-minutes."]}}